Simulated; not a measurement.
{"formula": "MgAlCrS4", "space_group": "Imma", "property": "magnetocrystalline anisotropy and orbital moments", "method": {"name": "r²SCAN with spin–orbit coupling, in the projected form, by second variation, without the spins' canting", "program": "dft", "known_error": "On insulators with first-row d³ or high-spin d⁵ ions in our tests, it missed the measured anisotropy by up to 0.35 meV per magnetic atom. On eight of those in the DFT code, second variation missed by up to 0.13 meV, which was half of that crystal's measured value, and gave the wrong sign for one with a tiny anisotropy. r²SCAN has no unique form for spins that can tilt. On 60 random magnets with small cells, in the DFT code but with older PAW data and coarser k-meshes, the spin–orbit part in its multicollinear form, which we trust less, differed from the projected form's by a median of 21%, and had the other sign for 6."}, "notes": ["The anisotropy is for 0 K, and includes the dipolar energy. We haven't tested the orbital moments against measurements.", "An element's sites are numbered as they come in the structure.", "The remaining notes are on the crystal's structure and ground state.", "r²SCAN can choose the wrong magnetic order, or give one to a crystal that really has none."], "caution": "Some of these results are doubtful; see the notes after them.", "values": {"anisotropy_constant_MJ_per_m3": 0.029, "anisotropy_energy_meV_per_magnetic_atom": 0.023, "easy_axis": "b", "hard_axis": "a", "direction_is_clear_of_the_known_error": false, "orbital_moments_μB": {"spins along b": {"Cr": -0.016}, "spins along c": {"Cr": -0.019}}}, "structure": {"cell": {"a": 7.103, "b": 7.195, "c": 10.174}, "sites": [["Mg", "4c", 0.25, 0.25, 0.25], ["Al", "4e", 0, 0.25, 0.6363], ["Cr", "4a", 0, 0, 0], ["S", "8h", 0, 0.0055, 0.2375], ["S", "8i", 0.2357, 0.25, 0.9989]], "relaxed_in": "r²SCAN", "starting_structure": "a calculated one from the Alexandria database"}, "ground_state": {"method": "r²SCAN", "program": "dft", "energy_above_hull_meV_per_atom": 35, "magnetic_order": "antiferromagnetic"}, "notes_on_the_results": {"notes": ["In the calculated order, spins are parallel out to 3.60 Å, and opposed in all of the Cr–Cr pairs at 6.20 Å and in none at 7.10 Å. The real crystal's pattern can be another.", "Spin–orbit coupling is added to the collinear state by second variation. In r²SCAN the spin moments within atomic spheres are Cr ±2.76, S2 ±0.04 μB. Without spin–orbit coupling, and on a rough k-mesh, the gap is about 1.5 eV.", "The easiest direction comes out as b. Spins along c cost 0.0234 meV per magnetic atom more, and along a, the hardest, 0.0404. The barrier between the first two is K = 0.0289 MJ/m³. K is less than semilocal functionals usually miss by in an insulator, so which direction is easier isn't settled.", "In meV per magnetic atom, the energy along c less that along b is made of −0.020 from spin–orbit coupling in second variation and +0.043 from the dipolar fields between the atoms (without a sample's shape). Half the change in each element's spin–orbit energy is Mg +0.000, Al +0.000, Cr −0.018, S −0.003. That splits what two elements cause together equally between them, and would add up to the first part if second order were exact.", "Orbital moments are means over a site's atoms, projected on orthogonalised (Löwdin) atomic orbitals, in second variation, and positive where parallel to the atom's spin.", "The dipolar part is summed over the spin density of the run without spin–orbit coupling. It leaves out each atom's field on itself, taking an atom to be all the points that lie nearest to it. With touching spheres as the atoms, it would be +0.044 meV per magnetic atom, in place of +0.043.", "In its projected form, r²SCAN sees the spin density only along the direction that is being tested, so a tilt of the spins away from that direction has no exchange field. Symmetry lets the spins cant when they lie along some of these directions. The projected form leaves out the energy of that canting, which can exceed the whole anisotropy, and reverse its sign. Second variation in the multicollinear form, which includes canting but can also give an ion a false anisotropy, above all one of spin ½, would make the whole energy along c less that along b +0.0353 meV per magnetic atom, in place of +0.0234.", "The finest k-mesh has 192 points, with a smearing of 0.05 eV. The directions are compared by their free energies at that smearing. The PAW data and the cutoff, of 528 eV, are the defaults of the DFT code.", "The remaining notes are on the crystal's structure and ground state.", "Another structure of this formula, one from the Materials Project in space group Imma too but with its atoms arranged differently, lies 29 meV per atom below the crystal.", "Without a U, the gap in r²SCAN of a compound with moments on an open d shell can be several times too narrow."]}, "run_times": {"this_property": ["r²SCAN single point (28 atoms, 24 k-points, spin-polarised): 18 s on 8 vCPUs (Intel Xeon).", "NumPy and SciPy, dipolar sum over the spin density: 19 s on 8 vCPUs (Intel Xeon).", "r²SCAN single point with force-theorem magnetic anisotropy, continued from the converged state, 3 runs (28 atoms, 24 k-points, spin-polarised): from 58 s to 3.3 min (192-point k-mesh for the non-self-consistent bands) on 8 vCPUs (Intel Xeon), summing to 7.2 min.", "Together these used 62 vCPU-minutes."]}}